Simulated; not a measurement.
{"formula": "SrAg9Al2", "space_group": "I4_1/amd", "property": "relaxed structure and formation energy", "method": {"name": "r²SCAN", "program": "dft", "known_error": "On alloys and other crystals with few anions or none in our tests, it missed measured formation enthalpies by 0.05 eV per atom and volumes by 1.5% on average. Its competing phases and elements may have used any of our builds. Put on one zero, their energies agreed within 0.13 meV per atom in nine of ten, but about one magnetic run in fifty ended in another state."}, "notes": ["A learned potential took the relaxation's first steps, and DFT finished it. No distortion of lower symmetry was looked for, except any that an order of spins or orbitals brings, so the crystal may be unstable against one.", "The hull is built from a list of measured and predicted phases of these elements, in the same method. Most of those were relaxed by a learned potential and then loosely by DFT, which in a few left the potential's cell as it was.", "In our tests the cohesive energies of 22 transition metals missed by 0.4 eV per atom on average, and a compound carries its elements' errors in proportion.", "The states at the Fermi level are averaged over about 0.1 eV.", "A label such as Ag1 counts that element's sites, in the structure's order.", "The formation energy is relative to fcc Sr (ferromagnetic in r²SCAN, unlike the real metal; the moments lower that metal by about 8 meV per Sr atom), fcc Ag and fcc Al.", "Our list of phases has no other structure of this formula, so none was compared."], "values": {"formation_energy_eV_per_atom": -0.125, "energy_above_hull_meV_per_atom": 19, "cohesive_energy_eV_per_atom": 3.03, "band_gap_eV": 0.0, "states_at_fermi_level_per_eV_per_atom": 0.34, "unenhanced_sommerfeld_coefficient_mJ_per_K2_per_mol_of_atoms": 0.8, "density_g_per_cm3": 8.05, "volume_Å3_per_atom": 19.11, "magnetic_order": "none", "dimensions_of_bonding": 3, "is_polar": false, "nearest_neighbours_Å": {"Ag–Al": 2.7, "Sr–Ag": 3.5}, "neighbours": {"Sr": "18 Ag (8 at 3.50, 2 at 3.62 and 8 at 3.63 Å) and 4 Al at 3.91 Å", "Ag1": "4 Al at 2.96 Å, 8 Ag at 3.00 Å and 2 Sr at 3.62 Å", "Ag2": "2 Al at 2.70 and 2.75 Å, 8 Ag at 2.75 to 3.02 Å and 2 Sr at 3.50 and 3.63 Å", "Al": "10 Ag (4 at 2.70, 4 at 2.75 and 2 at 2.96 Å) and 2 Sr at 3.91 Å"}, "lowest_mixture_of_other_formulas": [{"formula": "Sr2Ag6Al3", "space_group": "R-3c", "share_of_atoms": 0.458, "formation_energy_eV_per_atom": -0.286, "structure_is_by_analogy": true}, {"formula": "Ag", "share_of_atoms": 0.333}, {"formula": "Ag4Al", "space_group": "P2_13", "share_of_atoms": 0.208, "formation_energy_eV_per_atom": -0.062, "structure_is_by_analogy": true}], "energy_above_that_mixture_meV_per_atom": 19}, "structure": {"origin_choice": 2, "cell": {"a": 11.254, "c": 7.243}, "sites": [["Sr", "4a", 0, 0.75, 0.125], ["Ag", "4b", 0, 0.25, 0.375], ["Ag", "32i", 0.1221, 0.0461, 0.1869], ["Al", "8d", 0, 0, 0.5]], "relaxed_in": "r²SCAN", "before_relaxation": {"source": "a calculated one from the Alexandria database", "space_group": "I4_1/amd", "origin_choice": 2, "cell": {"a": 11.416, "c": 7.276}, "sites": [["Sr", "4a", 0, 0.75, 0.125], ["Ag", "4b", 0, 0.25, 0.375], ["Ag", "32i", 0.1219, 0.0476, 0.1863], ["Al", "8d", 0, 0, 0.5]]}}, "notes_on_the_results": {"notes": ["The relaxed crystal is itself among the listed phases, one from Alexandria.", "No lower state came from starting with parallel spins."]}, "run_times": {"relaxation_and_ground_state": ["The learned potential PET-MAD, first guess at the structure, which DFT may not use (24 atoms): 18 s on 4 vCPUs (AMD EPYC).", "r²SCAN single point, 2 runs (24 atoms): 41 s (96 k-points, light settings) and 44 s (24 k-points, spin-polarised) on 4 vCPUs (Intel Xeon).", "r²SCAN single point, 3 runs (24 atoms): from 14 s (96 k-points, spin-polarised, light settings) to 34 s (256 k-points) on 16 vCPUs (Intel Xeon), summing to 70 s.", "r²SCAN relaxation (24 atoms, 96 k-points, 5 steps): 28 s on 16 vCPUs (AMD EPYC).", "r²SCAN single point with band energies (24 atoms, 96 k-points, bands at 72 k-points): 42 s on 16 vCPUs (Intel Xeon).", "Together these used 44 vCPU-minutes."]}}